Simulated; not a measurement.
{"material": "A monolayer of In₂S₃, of α-In₂Se₃'s type, at +4% biaxial strain", "series": ["A monolayer of In₂S₃: the biaxial strain changes"], "method": "Plane-wave PAW DFT in VASP, with static nuclei and a dipole correction, for a free-standing layer. It's relaxed in r²SCAN+rVV10 at 500 eV and 9×9 k-points, and everything is relaxed again in each of r²SCAN, PBEsol and LDA. The strain is from each method's own relaxed lattice (positive is tensile), and is held. No larger cell was tried, so an antipolar or other form could lie lower. HSE06 gives single points on the r²SCAN+rVV10 structures, at 350 eV and 6×6 k-points. Levels are generalised Kohn–Sham ones, on the mesh and the lines of symmetry, or for HSE06 on its mesh and at the main method's edges and valleys. Spin–orbit coupling is left out unless it's named, and starts with spin were tried in r²SCAN+rVV10. The layer's type of structure is assumed, and it may never have been made in that form. The polar form is tested by shaking it and relaxing it again without symmetry, in one cell. A reversal is the same in every cell, on the polar form's lattice. Its path is a climbing-image elastic band without symmetry, by way of the lowest of several forms that lie midway between the polarities. Any other of those that lies under that band's top gets a band too, and the lowest top, to within 1%, is the barrier. It's tested for a lower way beside it, by its curvatures or, if it's a midway form, by a shake. HSE06's barrier is only the highest of its energies at the summits and wells of r²SCAN+rVV10's path, and not its own saddle's. Real layers switch by nuclei and moving walls, so the barrier gives no coercive field or Curie temperature. The FFT grids are set by hand, so that compared runs share them, and VASP warns wherever one is under its accurate size.", "definitions": "The cell is hexagonal, with 5 atoms. In the polar form the planes are stacked as AbBcA from the bottom, so that the lower metal is fourfold and the upper one sixfold, and reversal swaps those. The polar shift is the middle anion's height over the metals' mean. A metal counts as sixfold if its second distance to that anion is under 1.38 times its first, unless both metals' are over 1.3 times and they have slid over 0.3 of the lattice constant from the stacking AbCaB. The potential's step is the electrostatic potential in the vacuum above less that below, and so is positive where the dipole points up. An electron's vacuum level is that much higher below than above. The polarisation is the dipole per area, which is ε₀ times the step. The barrier is the top of the path over the polar form, with that form's lattice held.", "known_errors": ["Against measurements, r²SCAN+rVV10's mean absolute error, as a share of their mean, is 0.4% for lattice constants (16 values; 8% in changes between like cases, with 15 of 16 the right way; mark met); 21% for polar displacements in the types of NbOI₂ and CuInP₂S₆ (8 values, mostly too low; 33% in changes between like cases, with 5 of 5 the right way; mark missed); 5% for the metals' pairing in NbOI₂'s type (3 values, mostly too high; 16% in changes between like cases, with 3 of 3 the right way; mark met); and it's right on whether one cell is polar, antipolar or centred for 17 of 17 compounds (mark met). The marks are our own, and were set beforehand. Nearly all those measurements are of bulk crystals, and some at room temperature. They don't include the lattices of SnS, SnSe, GeS or GeSe, on which the methods differ far more.", "Polarisations and barriers weren't checked against measurements. In an early sample of these monolayers, r²SCAN+rVV10's barriers differ from the RPA's by 4.6% (4 cases, mostly above, and 8% at worst). A barrier depends steeply on the lattice. Repeats with other shakes and four times the search found no lower form, and moved the relaxed barriers by up to 0.2 meV a cell in SnS, GeSe and In₂Se₃, and 2.5 meV (0.9%) in CuInP₂S₆.", "In an early sample, Quantum ESPRESSO differs from VASP by 0.1% (2 cases, mostly below, and 0.8% at worst) in the polarisation, and 3.0% (2 cases, and 47% at worst) in the barrier. Each such percentage is the sum of the differences' sizes over the sum of the values'. A later case can differ by more than the sample's worst.", "Band edges and gaps weren't checked against measurements. These methods' gaps, HSE06's included, are usually under a free layer's quasiparticle gap."], "verdict": {"r²SCAN+rVV10": "The polar form is a local minimum.", "r²SCAN": "The polar form is a local minimum.", "PBEsol": "The polar form is a local minimum.", "LDA": "The polar form is a local minimum.", "methods_agree_on_whether_it_has_a_stable_polar_form": "yes"}, "form_relaxed_from_a_polar_start": {"r²SCAN+rVV10": {"lattice_A": [4.024], "thickness_A": 6.15, "polar_shift_A": 0.403}, "r²SCAN": {"lattice_A": [4.044], "thickness_A": 6.14, "polar_shift_A": 0.404}, "PBEsol": {"lattice_A": [4.015], "thickness_A": 6.14, "polar_shift_A": 0.421}, "LDA": {"lattice_A": [3.978], "thickness_A": 6.1, "polar_shift_A": 0.42}, "r²SCAN+rVV10_bonds_A": ["In: 1 S at 2.39, 3 S at 2.55", "In: 3 S at 2.58, 3 S at 2.81"], "tension_along_x_and_y_N_per_m": {"r²SCAN+rVV10": [4.14, 4.14], "r²SCAN": [4.08, 4.08], "PBEsol": [3.79, 3.79], "LDA": [3.97, 3.97]}, "polarisation_pC_per_m": {"r²SCAN+rVV10": -13.71, "r²SCAN": -13.47, "PBEsol": -12.55, "LDA": -12.93, "HSE06": -14.16}, "potential's_step_V": {"r²SCAN+rVV10": -1.549, "r²SCAN": -1.521, "PBEsol": -1.418, "LDA": -1.46, "HSE06": -1.6}, "gap_eV": {"r²SCAN+rVV10": 1.288, "r²SCAN": 1.243, "PBEsol": 0.895, "PBEsol with spin–orbit coupling": 0.889, "LDA": 0.879, "HSE06": 1.797}, "valence_and_conduction_edges_against_the_vacuum_above_eV": {"r²SCAN+rVV10": [-7.416, -6.128], "r²SCAN": [-7.372, -6.129], "PBEsol": [-7.06, -6.165], "PBEsol with spin–orbit coupling": [-7.053, -6.164], "LDA": [-7.25, -6.372], "HSE06": [-7.816, -6.02]}, "their_places": {"r²SCAN+rVV10": ["K", "Γ"], "PBEsol with spin–orbit coupling": ["K", "Γ"], "HSE06": ["K", "Γ"]}}, "other_forms'_energies_on_that_lattice_meV_per_cell": {"with sixfold metals and the middle anion centred (AbCaB)": {"r²SCAN+rVV10": 189.84, "r²SCAN": 255.5, "PBEsol": 181.54, "LDA": 150.74, "HSE06": 315.61}, "with sixfold metals and the middle anion off-centre": {"r²SCAN+rVV10": 83.38, "r²SCAN": 119.81, "PBEsol": 81.47, "LDA": 60.05}, "polar, but stacked as AbBaC": {"r²SCAN+rVV10": 2.99, "r²SCAN": 2.88, "PBEsol": 3.48, "LDA": 4.26}, "with one metal between sixfold and fourfold": {"PBEsol": 76.95}}, "reversal_with_the_lattice_held": {"barrier_meV_per_cell": {"r²SCAN+rVV10": 83.38, "r²SCAN": 119.81, "PBEsol": 81.47, "LDA": 67.52, "HSE06": 145.78}, "methods_agree_that_the_top_is_above_the_polar_form": "yes", "route": {"r²SCAN+rVV10": "By the form with sixfold metals and the middle anion off-centre, which is its top to within 0.5 meV.", "r²SCAN": "By the form with sixfold metals and the middle anion off-centre, which is its top to within 0.5 meV.", "PBEsol": "By the form with sixfold metals and the middle anion off-centre, which is its top to within 0.5 meV.", "LDA": "By the form with sixfold metals and the middle anion off-centre, with a top on each side of that."}, "r²SCAN+rVV10_path": {"note": "The second half is the first one's image.", "distance_over_all_atoms_A": [0.0, 0.29, 0.59, 0.9, 1.2, 1.5, 1.82, 2.11, 2.4], "energy_meV_per_cell": [0.0, 6.3, 19.6, 37.9, 55.3, 68.6, 76.8, 82.5, 83.4], "polar_shift_A": [0.4, 0.4, 0.38, 0.34, 0.29, 0.23, 0.16, 0.08, 0.0], "potential's_step_V": [-1.55, -1.56, -1.47, -1.37, -1.23, -1.02, -0.75, -0.39, 0.0], "bonds_at_the_top_A": ["In: 1 S at 2.54, 1 S at 2.55, 1 S at 2.57, 1 S at 2.62, 1 S at 3.08, 1 S at 3.34"], "largest_force_left_at_the_top_eV_per_A": 0.003}}, "r²SCAN+rVV10_structure_relaxed_from_a_polar_start": {"cell_A": [[3.4852, -2.0122, 0.0], [3.4852, 2.0122, 0.0], [0.0, 0.0, 21.0]], "fractional_positions": {"S": "0.0000 0.0000 0.3535; 0.3333 0.3333 0.5174; 0.0000 0.0000 0.6465", "In": "0.3333 0.3333 0.4036; 0.6667 0.6667 0.5928"}}, "run_times": ["r²SCAN+rVV10 relaxation in VASP, 5 runs (5 atoms): 134 to 331 s each on 8 vCPUs (AMD EPYC).", "r²SCAN+rVV10 single point and bands in VASP (5 atoms): 178 s on 16 vCPUs (AMD EPYC).", "r²SCAN+rVV10 relaxation in VASP, 6 runs (5 atoms): 443 to 4,455 s each on 16 vCPUs (AMD EPYC).", "r²SCAN+rVV10 elastic band in VASP (5 atoms): 1,309 s on 32 vCPUs (AMD EPYC).", "r²SCAN relaxation in VASP, 4 runs (5 atoms): 163 to 423 s each on 8 vCPUs (AMD EPYC).", "r²SCAN single point and bands in VASP (5 atoms): 89 s on 16 vCPUs (AMD EPYC).", "r²SCAN relaxation in VASP, 5 runs (5 atoms): 535 to 1,245 s each on 16 vCPUs (AMD EPYC).", "r²SCAN elastic band in VASP (5 atoms): 1,046 s on 32 vCPUs (AMD EPYC).", "PBEsol relaxation in VASP, 9 runs (5 atoms): 69 to 904 s each on 8 vCPUs (AMD EPYC, Intel Xeon).", "PBEsol single point and bands in VASP (5 atoms): 321 s on 8 vCPUs (AMD EPYC).", "PBEsol single point and bands with spin–orbit coupling in VASP (5 atoms): 234 s on 16 vCPUs (Intel Xeon).", "PBEsol elastic band in VASP (5 atoms): 660 s on 32 vCPUs (AMD EPYC).", "LDA relaxation in VASP, 10 runs (5 atoms): 44 to 641 s each on 8 vCPUs (AMD EPYC, Intel Xeon).", "LDA single point and bands in VASP (5 atoms): 57 s on 8 vCPUs (Intel Xeon).", "LDA elastic band in VASP (5 atoms): 1,033 s on 32 vCPUs (AMD EPYC).", "HSE06 single point in VASP, 3 runs (5 atoms): 146 to 267 s each on 32 vCPUs (AMD EPYC, Intel Xeon).", "r²SCAN+rVV10 single points with spin in VASP (5 atoms): 429 s on 16 vCPUs (AMD EPYC).", "r²SCAN+rVV10 single points with spin in VASP (5 atoms): 437 s on 8 vCPUs (AMD EPYC)."]}